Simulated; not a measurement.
{"formula": "Nd4FeOS6", "space_group": "P6_3mc", "property": "dielectric response", "method": {"name": "r²SCAN finite displacements for the vibrations and the Born charges, by forces and Berry phases, and HSE06 perturbation theory for the electronic permittivity, at 0 K, in its magnetic order and averaged over that order's domains", "program": "our DFT code", "known_error": "In our tests of this method on magnetic insulators in which HSE06 gave a value, most of them with a U, the electronic permittivity was typically 5% from the measured one (12 crystals, whose mean errors reached 10%), and the static one typically 7% (15, many measured at room temperature, whose mean errors reached 21%), but no tested crystal had 4f in the core."}, "notes": ["Perturbation theory here doesn't take r²SCAN with spin, so the electronic permittivity is HSE06's, on the same structure.", "The indices and the reflectance, at normal incidence, hold well below the gap and above the vibrations, and the polarisability is by Clausius and Mossotti's relation. A single permittivity is a mean over directions, and the single index and the reflectance follow from the mean electronic permittivity. The principal indices are listed lowest first, and the birefringence is their spread.", "Tensors have x along a and y in the plane of a and b, and a Born tensor is that of the atom at its site's listed position, with a row for each direction of the field. An element's sites are numbered in the structure's order.", "The listed frequencies are harmonic, at Γ and transverse, with each degenerate set given once. Stability away from Γ wasn't calculated.", "The static permittivity is for a cell that keeps its shape, so it leaves out any part from a piezoelectric strain.", "The remaining notes are on the crystal's structure and ground state.", "Nd is calculated as trivalent, with its 4f electrons held in the core, so their moment and levels are left out. Its PAW file is pslibrary's, regenerated with an added f projector that was set by agreement with VASP.", "r²SCAN can choose the wrong magnetic order, or give one to a crystal that really has none."], "caution": "Some of these results are doubtful; see the notes after them.", "values": {"static_permittivity": 19.8, "electronic_permittivity": 6.56, "ionic_permittivity": 13.3, "refractive_index": 2.56, "principal_refractive_indices": [2.547, 2.547, 2.587], "birefringence": 0.04, "reflectance_below_the_gap": 0.192, "electronic_polarisability_Å3_per_formula_unit": 39.4, "static_permittivity_tensor": [[19.8, 0, 0], [0, 19.8, 0], [0, 0, 19.8]], "electronic_permittivity_tensor": [[6.49, 0, 0], [0, 6.49, 0], [0, 0, 6.69]], "born_charges_e": [{"site": "Nd1", "mean": 4.34, "tensor": [[4.18, 0, 0], [0, 4.18, 0], [0, 0, 4.67]]}, {"site": "Nd2", "mean": 4.23, "tensor": [[4.58, -0.44, 0.32], [-0.44, 4.07, -0.18], [0.03, -0.02, 4.03]]}, {"site": "Fe", "mean": 1.91, "tensor": [[1.43, 0, 0], [0, 1.43, 0], [0, 0, 2.88]]}, {"site": "O", "mean": -3.35, "tensor": [[-3.3, 0, 0], [0, -3.3, 0], [0, 0, -3.44]]}, {"site": "S1", "mean": -2.49, "tensor": [[-2.45, 0.05, -0.24], [0.05, -2.39, 0.14], [-0.12, 0.07, -2.64]]}, {"site": "S2", "mean": -2.7, "tensor": [[-2.64, -0.06, -0.02], [-0.06, -2.71, 0.01], [-0.12, 0.07, -2.75]]}], "infrared_active_frequencies_cm-1": [66, 89, 93, 100, 141, 147, 164, 177, 188, 197, 206, 212, 245, 256, 263, 279, 296, 411, 417], "permittivity_that_each_adds": [1.65, 0.05, 0.04, 0.06, 0.23, 0.09, 2.89, 3.34, 1.6, 0.0, 0.6, 1.63, 0.01, 0.02, 0.24, 0.01, 0.16, 0.39, 0.24], "other_optical_frequencies_cm-1": [20, 63, 75, 76, 76, 83, 104, 128, 144, 161, 176, 187, 187, 190, 193, 201, 234, 234, 242, 249, 262, 273, 283, 284, 301, 414, 416], "highest_polar_longitudinal_frequency_cm-1": 451}, "structure": {"cell": {"a": 9.341, "c": 6.719}, "sites": [["Nd", "2b", "1/3", "2/3", 0], ["Nd", "6c", 0.1976, 0.8024, 0.4689], ["Fe", "2a", 0, 0, 0.292], ["O", "2b", "1/3", "2/3", 0.3448], ["S", "6c", 0.1215, 0.8785, 0.0727], ["S", "6c", 0.4691, 0.5309, 0.7478]], "relaxed_in": "r²SCAN", "starting_structure": "a calculated one from the Materials Project"}, "ground_state": {"method": "r²SCAN", "program": "our DFT code", "energy_above_hull_meV_per_atom": 37, "magnetic_order_without_4f_moments": "ferromagnetic", "kind_of_order_is_decided_in_this_method": false}, "notes_on_the_results": {"notes": ["Of the 13.3 that the ions add to the mean permittivity, 3.34 comes from the vibration at 177 cm⁻¹ (kinetic energy 77% S and 14% Nd), 2.89 from that at 164 cm⁻¹ (76% S and 21% Nd) and 1.65 from that at 66 cm⁻¹ (82% Nd and 16% S). The polar vibrations' mean frequency, weighted by what each adds and taken over inverse squares, is 135 cm⁻¹.", "The lowest optical vibration's kinetic energy is 85% Nd and 15% S, and the highest one's 96% O.", "Where the gap without exact exchange is narrow or closed, as it is here, HSE06's electronic permittivity can be far off.", "Whether it has a gap depends on its magnetic state, since it is a metal in at least one other that was tried.", "A comparison in PBEsol, with a U of 3.5 eV on Fe, on the crystal relaxed again, gave no result. The electrons, or their response, did not reach self-consistency. That relaxation, and any run in PBEsol with phonons or Berry phases, count in this record's times, but not in its values.", "The remaining notes are on the crystal's structure and ground state.", "The magnetic order is undecided, since an order that lay near or below parallel spins in rougher runs has no final run on this structure.", "A distortion to a lower symmetry strains the crystal by up to 0.8% and shifts atoms by up to 0.09 Å, which is averaged out in the structure that is given.", "Without a U, the gap in r²SCAN of a compound with moments on an open d shell can be several times too narrow."]}, "run_times": {"this_property": ["Our DFT code, r²SCAN finite-difference Γ-point phonons with their ground state (24 atoms, 48 k-points, spin-polarised): 69 min on 16 vCPUs (AMD EPYC).", "Our DFT code, r²SCAN single point with Berry-phase polarisation, 85 runs (24 atoms, 96 k-points, spin-polarised): 37 s to 2.7 min each on 16 vCPUs, summing to 2.0 h.", "Our DFT code, HSE06 single point (24 atoms, 24 k-points, spin-polarised): 36 min on 16 vCPUs (AMD EPYC).", "Our DFT code, HSE06 DFPT permittivity and Born charges with their ground state (24 atoms, 24 k-points, spin-polarised): 5.0 h on 32 vCPUs (AMD EPYC).", "Our DFT code, PBEsol+U single point, 3 runs (spin-polarised): from 44 s (24 atoms, 80 k-points) to 2.2 min (48 atoms, 16 k-points) on 16 vCPUs (AMD EPYC), summing to 4.4 min.", "Our DFT code, PBEsol+U search for the lowest filling of the orbitals (48 atoms, 4 k-points, spin-polarised, light settings): 2.6 min on 16 vCPUs (AMD EPYC).", "Our DFT code, PBEsol+U relaxation, 2 runs (48 atoms, spin-polarised): 9.0 min (45 k-points, 2 steps) and 36 min (16 k-points, 24 steps) on 16 vCPUs.", "Our DFT code, PBEsol+U single point with band energies, 2 runs (24 atoms, 80 k-points, spin-polarised): 72 s (bands at 38 k-points) and 93 s (bands at 64 k-points) on 16 vCPUs (AMD EPYC).", "Our DFT code, PBEsol+U DFPT Γ-point phonons, permittivity and Born charges with their ground state, with its SCF unconverged, 2 runs (24 atoms, 32 k-points, spin-polarised): 33 min each on 16 vCPUs (AMD EPYC).", "Together these used 251 vCPU-hours."]}}